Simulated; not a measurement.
{"formula": "ZnAl8", "space_group": "I4/mmm", "property": "relaxed structure and formation energy", "method": {"name": "r²SCAN", "program": "dft", "known_error": "On alloys and other crystals with few anions or none in our tests, it missed measured formation enthalpies by 0.05 eV per atom and volumes by 1.5% on average. Its competing phases and elements may have used any of our builds. Put on one zero, their energies agreed within 0.13 meV per atom in nine of ten, but about one magnetic run in fifty ended in another state."}, "notes": ["A learned potential took the relaxation's first steps, and DFT finished it. No distortion of lower symmetry was looked for, except any that an order of spins or orbitals brings, so the crystal may be unstable against one.", "The hull is built from a list of measured and predicted phases of these elements, in the same method. Most of those were relaxed by a learned potential and then loosely by DFT, which in a few left the potential's cell as it was.", "The states at the Fermi level are averaged over about 0.1 eV.", "A label such as Al1 counts that element's sites, in the structure's order.", "The formation energy is relative to hcp Zn and fcc Al.", "Our list of phases has no other structure of this formula, so none was compared."], "values": {"formation_energy_eV_per_atom": 0.019, "energy_above_hull_meV_per_atom": 19, "cohesive_energy_eV_per_atom": 3.34, "band_gap_eV": 0.0, "states_at_fermi_level_per_eV_per_atom": 0.32, "unenhanced_sommerfeld_coefficient_mJ_per_K2_per_mol_of_atoms": 0.75, "density_g_per_cm3": 3.29, "volume_Å3_per_atom": 15.78, "magnetic_order": "none", "dimensions_of_bonding": 3, "is_polar": false, "nearest_neighbours_Å": {"Al–Al": 2.8, "Zn–Al": 2.81}, "neighbours": {"Zn": "12 Al at 2.81 Å [cuboctahedron]", "Al1": "10 Al at 2.80 to 2.83 Å and 2 Zn at 2.81 Å [cuboctahedron]", "Al2": "1 Zn at 2.81 Å and 11 Al (4 at 2.81, 6 at 2.82 and 1 at 2.83 Å) [cuboctahedron]"}, "shortest_distances_of_other_pairs_Å": {"Zn–Zn": 3.98}, "lowest_mixture_of_other_formulas": [{"formula": "Al", "share_of_atoms": 0.889}, {"formula": "Zn", "share_of_atoms": 0.111}], "energy_above_that_mixture_meV_per_atom": 19}, "structure": {"cell": {"a": 8.452, "c": 3.975}, "sites": [["Zn", "2a", 0, 0, 0], ["Al", "8h", 0.3341, 0.3341, 0], ["Al", "8i", 0.3324, 0, 0]], "relaxed_in": "r²SCAN", "before_relaxation": {"source": "a calculated one from the Alexandria database", "space_group": "I4/mmm", "cell": {"a": 8.474, "c": 4.091}, "sites": [["Zn", "2a", 0, 0, 0], ["Al", "8h", 0.3341, 0.3341, 0], ["Al", "8i", 0.3322, 0, 0]]}}, "notes_on_the_results": {"notes": ["The relaxed crystal is itself among the listed phases, one from Alexandria.", "No moments survive from a start with parallel spins."]}, "run_times": {"relaxation_and_ground_state": ["The learned potential PET-MAD, first guess at the structure, which DFT may not use (9 atoms): 10 s on 4 vCPUs (AMD EPYC).", "r²SCAN single point, 4 runs (9 atoms): from 5 s (320 k-points, light settings) to 9 s (648 k-points) on 4 vCPUs (AMD EPYC), summing to 28 s.", "r²SCAN relaxation (9 atoms, 320 k-points, 9 steps): 18 s on 4 vCPUs (AMD EPYC).", "r²SCAN relaxation (9 atoms, 648 k-points, 5 steps): 5 s on 16 vCPUs (AMD EPYC).", "r²SCAN single point with band energies (9 atoms, 320 k-points, bands at 150 k-points): 5 s on 16 vCPUs (AMD EPYC).", "Together these used 6.4 vCPU-minutes."]}}